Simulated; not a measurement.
{"formula": "Sb2SeS2", "space_group": "Pnma", "property": "point defect", "of": {"defect": "Se vacancy"}, "method": {"name": "HSE06 supercell at one k-point, with the atoms held where r²SCAN+rVV10 left them after a search in PBEsol, and corrected for its size", "program": "VASP 6.6.1, with our DFT code for the band gap and the permittivities, our DFT code for the step to the valence-band top, and pydefect 0.10.1 for the correction", "known_error": "Seven anion vacancies' levels were 0.5 eV from measured ones on average. Any check of this hybrid's levels against measurement, here or in the notes, used r²SCAN's step from the supercell's highest filled level to the valence-band top. None was repeated with the hybrid's own step, which is used here. That step is calculated in our DFT code, and is taken to be the same in VASP."}, "notes": ["Charges from +2 to 0 were calculated, in a supercell of 60 atoms whose images lie 10.3 Å apart. There, at one mean-value k-point, away from Γ, VASP relaxed seven defect structures with PBEsol, and then, with r²SCAN+rVV10, the best at each charge that the defect held. A relaxation stops, often at its first step in the second functional, once it is predicted to gain under 4 meV more in the first or 8 meV in the second, and that gain is counted. One that runs out of steps may have up to 50 meV left. The size correction (after Kumagai and Oba) uses a static permittivity taken as 24 to over 200 by axis. In our DFT code's perturbation theory with r²SCAN a polar vibration is imaginary, at 111i cm⁻¹, so the crystal has no static permittivity of its own, and that vibration is taken as real and very soft.", "The remaining notes are on the crystal's structure and ground state.", "Without spin–orbit coupling, a narrow gap in r²SCAN+rVV10 of a compound of Sb, Te, Hg or Tl can be too wide as well as too narrow."], "caution": "Some of these results are doubtful; see the notes after them.", "values": {"host_band_gap_eV": 0.74, "stable_charges": [2, 0], "further_charges_may_be_stable": true, "transition_levels": [{"charges": "+2/0", "above_valence_band_eV": 0.32, "below_conduction_band_eV": 0.41}]}, "structure": {"cell": {"a": 8.658, "b": 5.49, "c": 11.823}, "sites": [["Sb", "4c", 0.138, 0.25, 0.2345], ["Sb", "4c", 0.1504, 0.25, 0.9054], ["Se", "4c", 0.3411, 0.25, 0.0732], ["S", "4c", 0.3635, 0.25, 0.7662], ["S", "4c", 0.4018, 0.25, 0.3962]], "relaxed_in": "r²SCAN+rVV10", "starting_structure": "a calculated one from the Alexandria database"}, "ground_state": {"method": "r²SCAN+rVV10", "program": "our DFT code", "energy_above_hull_meV_per_atom": 89, "magnetic_order": "none"}, "notes_on_the_results": {"notes": ["By its imaginary polar vibration the perfect crystal would distort at 0 K, and these numbers are for the undistorted form.", "VASP then ran HSE06 on four of the defect's structures and on the perfect cell, with the atoms held. Those are the states that were stable in r²SCAN or might become so, and the hybrid hasn't tested any other charge. The valence-band top is the perfect cell's highest level, moved by HSE06's own step from its k-point to the true top, and the gap of 0.7 eV is HSE06's by our DFT code. These values leave out spin–orbit coupling, which narrows the ground state's gap by 0.02 eV. The step from the perfect cell's highest filled level to the valence-band top is 0.70 eV, by two HSE06 runs in our DFT code on r²SCAN+rVV10's structures: the perfect supercell at its one k-point, and the crystal's own cell on a k-mesh. Having only one k-point shifts that level, usually downwards through the exact exchange, and counting the step from it cancels that error.", "As the Fermi level rises through the gap, the defect's charge goes from +2 to 0. (+2/0) lies 0.32 eV above the valence-band top and 0.41 eV below the conduction-band bottom. It takes more than one electron at once, but there the charge +1 lies 0.07 eV higher, so near that a negative U isn't shown. No negative state was found to be stable in the gap.", "Counting from the valence-band top, the study from r²SCAN+rVV10's energies, in the same gap, has (+2/0) at 0.17 eV.", "At a charge of +2, its 2 nearest Sb (at first 2.59 Å away) move by 0.4 to 0.7 Å outwards. At a charge of 0, its 2 nearest Sb (at first 2.59 Å away) move by 0.1 to 0.5 Å inwards.", "No run was made at a negative charge, since the search stops where PBEsol shows no level of the defect's own for more electrons, so such a state isn't ruled out.", "The remaining notes are on the crystal's structure and ground state.", "Another structure of this formula, one built by analogy with a form of Sb₂Te₂Se, in space group R-3m, whose strongest bonds, judged by their lengths, form layers, lies 13 meV per atom below the crystal."]}, "run_times": {"this_property": ["Our DFT code, r²SCAN single point (20 atoms, 24 k-points): 18 s on 4 vCPUs (Intel Xeon 6975P-C).", "Our DFT code, r²SCAN single point (20 atoms, 80 k-points): 13 s on 16 vCPUs (AMD EPYC).", "Our DFT code, r²SCAN single point with band energies (20 atoms, 54 k-points, bands at 79 k-points): 18 s on 16 vCPUs (AMD EPYC).", "Our DFT code, r²SCAN single point with band energies, 4 runs (20 atoms, 54 k-points): from 18 s (bands at 4 k-points) to 44 s (bands at 35 k-points) on 4 vCPUs, summing to 2.1 min.", "Our DFT code, HSE06 single point with band energies (20 atoms, 32 k-points, bands at 3 k-points): 3.2 min on 32 vCPUs (AMD EPYC).", "Our DFT code, r²SCAN DFPT Γ-point phonons, permittivity and Born charges with their ground state (20 atoms, 80 k-points, 400-point k-mesh for the density and further k-points of its own for the field's response): 4.5 min on 16 vCPUs (AMD EPYC).", "pydefect, finite-size charge corrections, 14 runs: 2 to 6 s each on 4 vCPUs, summing to 45 s.", "Our DFT code, HSE06 single point of the perfect supercell for the step to the valence-band top (60 atoms, 1 k-point): 17 s on 16 vCPUs (Intel Xeon).", "Our DFT code, HSE06 single point with band edges for the step to the valence-band top (20 atoms, 45 k-points): 35 s on 16 vCPUs (Intel Xeon).", "Its runs, timed or not, include those on the perfect crystal, and the semilocal search for the defect's structures."]}}